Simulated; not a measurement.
{"formula": "Ba2AsN2", "space_group": "C2/m", "property": "magnetic ground state among collinear orders", "method": {"name": "r²SCAN+rVV10", "program": "dft", "known_error": "On insulators without a U in our tests, it told rightly whether a magnet has a net moment or is an antiferromagnet in 124 of 135, missed measured ordered moments by 0.4 μB on average, and gave an order to 9 of 22 that really have none. Its competing phases and elements may have used any of our builds. Put on one zero, their energies agreed within 0.13 meV per atom in nine of ten, but about one magnetic run in fifty ended in another state."}, "notes": ["The moments are spins alone, and a site's is that within a sphere whose radius is about 0.4 of its atom's shortest bond."], "caution": "Some of these results are doubtful; see the notes after them.", "structure": {"cell": {"a": 7.978, "b": 4.958, "c": 7.324, "beta": 110.43}, "sites": [["Ba", "4i", 0.2639, 0, 0.7508], ["As", "2a", 0, 0, 0], ["N", "4h", 0, 0.3815, 0.5]], "relaxed_in": "r²SCAN+rVV10", "starting_structure": "a calculated one from the Alexandria database"}, "values": {"magnetic_order": "antiferromagnetic", "kind_of_order_is_decided_in_this_method": true, "net_moment_μB_per_formula_unit": 0.0, "site_moments_μB": {"N": [0.13, -0.13]}, "list_of_orders": [{"order": "the ground state's order", "energy_meV_per_magnetic_atom": -21}, {"order": "parallel spins", "energy_meV_per_magnetic_atom": 0}, {"order": "no moments", "energy_meV_per_magnetic_atom": 47}]}, "ground_state": {"method": "r²SCAN+rVV10", "program": "dft", "energy_above_hull_meV_per_atom": 85}, "notes_on_the_results": {"notes": ["By their coarse meshes of k-points, the list's energies can be several meV off.", "The crystal's relaxation moved far from the starting structure.", "The crystal's relaxation began in space group C2/c with 10 atoms in the primitive cell, and ended within 0.03 Å of the higher symmetry of space group C2/m.", "Spins are parallel out to 3.78 Å, and opposed in all of the N–N pairs at 4.20 Å and in all at 4.70 Å.", "This is the lowest state found from seven collinear starts. The list's distances and energies, per N, are from rougher runs with fewer k-points, on the structure relaxed from parallel spins. With the two compared states relaxed and with the full k-points, this state lies 22 meV per N below parallel spins. Most of the moment lies outside the spheres of the atoms that count as magnetic, so these energies aren't couplings between those atoms' spins. The list leaves out further states, from −12.4 up. In the list, the states at 0 and +47 are metals.", "In r²SCAN+rVV10, a gap as narrow as this crystal's is often half the real one, or less."]}}